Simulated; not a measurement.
{"formula": "C11H12O2", "space_group": "P-1", "property": "relaxed structure and formation energy", "method": {"name": "r²SCAN+rVV10", "program": "dft", "known_error": "On molecular and organic crystals with hydrogen in our tests, none with a Hubbard U, it put 14 formation energies 0.1 eV per atom below their measured enthalpies, and made volumes 5% too small, on average. Its competing phases and elements may have used any of our builds. Put on one zero, their energies agreed within 0.13 meV per atom in nine of ten, but about one magnetic run in fifty ended in another state."}, "notes": ["The hull is built from a list of measured and predicted phases of these elements, in the same method. Most of those were relaxed by a learned potential and then loosely by DFT, which in a few left the potential's cell as it was.", "The formation energy leaves out zero-point energy, which matters with so much hydrogen.", "The cohesive energy is relative to free atoms, and not to free molecules.", "An organic compound can lie far above the hull and still keep, since its bonds change only over high barriers.", "The groups are judged by their atoms' distances, and leave out bonds to metals.", "A label such as C1 counts that element's sites, in the structure's order.", "The formation energy is relative to graphite, H₂ molecules and O₂ molecules.", "Our list of phases has no other structure of this formula, so none was compared.", "In a crystal of molecules, the gap in r²SCAN+rVV10 was typically 35 to 45% narrower than by G₀W₀ in our tests."], "structure": {"cell": {"a": 7.316, "b": 7.559, "c": 8.355, "alpha": 68.7, "beta": 81.99, "gamma": 76.14}, "sites": [["C", "2i", 0.0033, 0.2386, 0.2614], ["C", "2i", 0.0563, 0.9417, 0.1975], ["C", "2i", 0.0735, 0.4122, 0.2583], ["C", "2i", 0.1166, 0.108, 0.1864], ["C", "2i", 0.1136, 0.0995, 0.7183], ["C", "2i", 0.171, 0.8031, 0.6547], ["C", "2i", 0.2271, 0.9713, 0.6443], ["C", "2i", 0.2868, 0.3863, 0.2286], ["C", "2i", 0.3069, 0.1355, 0.0973], ["C", "2i", 0.3037, 0.67, 0.5792], ["C", "2i", 0.3522, 0.3313, 0.069], ["H", "2i", 0.0058, 0.542, 0.1568], ["H", "2i", 0.0282, 0.4399, 0.3787], ["H", "2i", 0.1465, 0.8431, 0.1379], ["H", "2i", 0.1576, 0.2297, 0.71], ["H", "2i", 0.282, 0.443, 0.9575], ["H", "2i", 0.3169, 0.1096, 0.9754], ["H", "2i", 0.3298, 0.5192, 0.2185], ["H", "2i", 0.3527, 0.2712, 0.3404], ["H", "2i", 0.3612, 0.9994, 0.5796], ["H", "2i", 0.4131, 0.0203, 0.1767], ["H", "2i", 0.5039, 0.3232, 0.0407], ["H", "2i", 0.4778, 0.3497, 0.5746], ["O", "2i", 0.3095, 0.4935, 0.6293], ["O", "2i", 0.4219, 0.7529, 0.4563]], "relaxed_in": "r²SCAN+rVV10", "before_relaxation": {"source": "a measured one from the Crystallography Open Database", "space_group": "P-1", "cell": {"a": 7.477, "b": 7.664, "c": 8.546, "alpha": 68.39, "beta": 80.67, "gamma": 75.98}, "sites": [["C", "2i", 0.0005, 0.2368, 0.2636], ["C", "2i", 0.0528, 0.9451, 0.1992], ["C", "2i", 0.0691, 0.4092, 0.2602], ["C", "2i", 0.1134, 0.1075, 0.1899], ["C", "2i", 0.1157, 0.0942, 0.7197], ["C", "2i", 0.173, 0.8035, 0.6553], ["C", "2i", 0.2288, 0.968, 0.6464], ["C", "2i", 0.2787, 0.386, 0.2275], ["C", "2i", 0.3031, 0.1346, 0.1021], ["C", "2i", 0.3059, 0.6697, 0.5821], ["C", "2i", 0.3442, 0.3299, 0.071], ["H", "2i", 0.0104, 0.5245, 0.171], ["H", "2i", 0.0309, 0.4293, 0.3698], ["H", "2i", 0.1299, 0.8591, 0.1482], ["H", "2i", 0.1535, 0.2062, 0.7141], ["H", "2i", 0.2801, 0.4264, 0.973], ["H", "2i", 0.3136, 0.1153, 0.9923], ["H", "2i", 0.3151, 0.5078, 0.2111], ["H", "2i", 0.3383, 0.286, 0.3264], ["H", "2i", 0.3449, 0.9937, 0.5899], ["H", "2i", 0.398, 0.0348, 0.1715], ["H", "2i", 0.4788, 0.3256, 0.045], ["H", "2i", 0.4949, 0.3309, 0.5657], ["O", "2i", 0.3114, 0.4962, 0.6307], ["O", "2i", 0.4244, 0.7532, 0.4607]]}}, "values": {"formation_energy_eV_per_atom": -0.242, "energy_above_hull_meV_per_atom": 117, "cohesive_energy_eV_per_atom": 4.98, "band_gap_eV": 3.35, "gap_is_direct": false, "least_direct_gap_eV": 3.43, "density_g_per_cm3": 1.4, "volume_Å3_per_atom": 8.34, "magnetic_order": "none", "covalent_groups_of_non_metals_per_formula_unit": {"C11H12O2": 1}, "dimensions_of_bonding": 0, "is_polar": false, "nearest_neighbours_Å": {"H–O": 1.01, "C–H": 1.08, "C–O": 1.24, "C–C": 1.38}, "neighbours": {"C1, C4 and C6": "3 C at 1.40 to 1.51 Å", "C2, C5 and C7": "1 H at 1.08 to 1.09 Å and 2 C at 1.38 to 1.40 Å (C–C–C 119 to 122°)", "C3, C8, C9 and C11": "2 H at 1.09 to 1.10 Å (106 to 107° apart) and 2 C at 1.51 to 1.52 Å (C–C–C 109 to 115°)", "C10": "2 O at 1.24 and 1.32 Å (122° apart) and 1 C at 1.47 Å", "H1, H2, H3, H4, H5, H6, H7, H8, H9, H10 and H11": "1 C at 1.08 to 1.10 Å", "H12": "1 O at 1.01 Å, facing 1 O at 1.57 Å (O–H···O 174°)", "O1": "1 C at 1.24 Å", "O2": "1 H at 1.01 Å and 1 C at 1.32 Å"}, "lowest_mixture_of_other_formulas": [{"formula": "CH4", "space_group": "I-43m", "share_of_atoms": 0.4, "formation_energy_eV_per_atom": -0.258, "structure_is_from": "the Materials Project"}, {"formula": "C", "share_of_atoms": 0.36}, {"formula": "H2O", "space_group": "R-3", "share_of_atoms": 0.24, "formation_energy_eV_per_atom": -1.067, "structure_is_from": "the Materials Project"}], "energy_above_that_mixture_meV_per_atom": 117}, "measured": ["Measured at 93 K: a = 7.477 Å, b = 7.664 Å, c = 8.546 Å, α = 68.39°, β = 80.67° and γ = 75.98° (Zou et al., Acta Crystallographica E, 2009; COD 2224206). The relaxed volume is 5.2% smaller. In the measured cell, the relaxed fractional coordinates put every atom but H within 0.07 Å of its measured place, and every H within 0.20 Å. A measured place of H is often rough, above all where it was found with X-rays, which hardly see H and put it too near the atom that it is bonded to."], "notes_on_the_results": {"notes": ["DFT reaches this structure both by itself and after a learned potential has taken the relaxation's first steps. No distortion of lower symmetry was looked for, except any that an order of spins or orbitals brings, so the crystal may be unstable against one.", "Its volume ends 5% smaller than in the measured structure from which it began. The calculation leaves out thermal and zero-point expansion.", "The strongest bonds, judged by their lengths, form separate C₁₁H₁₂O₂ groups, and the shortest contact between those is H–O at 1.57 Å. Between atoms other than H it is O–O at 2.58 Å.", "No moments survive from a start with parallel spins.", "The band gap is indirect, from the zone-boundary point k = (0, 0.5, 0.5) to the zone-boundary point k = (0, 0.5, 0). The least direct gap lies at a point near k = (0.03, 0.36, 0.26). Here k is in the reciprocal axes of the conventional cell."]}, "run_times": {"relaxation_and_ground_state": ["The learned potential PET-MAD, first guess at the structure, which DFT may not use (50 atoms): 28 s on 4 vCPUs (AMD EPYC).", "r²SCAN+rVV10 single point, 2 runs (50 atoms, 3×3×3 k-mesh, spin-polarised): 11 s each on 16 vCPUs (AMD EPYC).", "r²SCAN+rVV10 relaxation, 5 runs (50 atoms): from 7 s (24 k-points, 2 steps) to 29 s (3×3×3 k-mesh, 15 steps) on 16 vCPUs (AMD EPYC), summing to 85 s.", "r²SCAN+rVV10 single point with band energies, 3 runs (50 atoms, 24 k-points): from 7 s (bands at 15 k-points) to 19 s (bands at 121 k-points) on 16 vCPUs (AMD EPYC), summing to 43 s.", "Together these used 42 vCPU-minutes."]}}